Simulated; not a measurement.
{"formula": "PbCuNiF6", "space_group": "C2/c", "property": "magnetic ordering temperature, exchange couplings and magnons", "method": {"name": "r²SCAN+U (U = 3 eV on Cu and 2.4 eV on Ni) fit to collinear orders' energies, with a classical Monte Carlo", "program": "The DFT code and UppASD 6.0.2", "known_error": "On oxides and fluorides with a U it was mostly too low, and came within a quarter of the measured ordering temperature for 7 of 9 in our first test but only 1 of 11 in a second, where it gave 0.1 to 2 times the measured one, and it was far too high for a ferromagnetic iodide."}, "notes": ["The couplings are from the energies of collinear orders, with the relaxed crystal held. 23 runs were made, in cells of up to 72 atoms. The k-meshes have 12 to 20 points.", "The Curie–Weiss temperature is much rougher than an ordering temperature, and can have the wrong sign where couplings compete.", "With a U the couplings and magnons may still be too strong. Classical spins order too low, which can hide that in the temperature.", "The values leave out spin–orbit coupling.", "The remaining notes are on the crystal's structure and ground state.", "In our tests on five chlorides and bromides, the gap in r²SCAN with a U was up to 1.5 eV too narrow. We have tested no fluoride, whose gap may be several eV too narrow.", "r²SCAN+U can choose the wrong magnetic order, or give one to a crystal that really has none.", "Where Cu is beyond divalent, the gap and the moments can be false: r²SCAN with a U gave both to LaCuO₃, whose films are paramagnetic metals (Wang et al., arXiv:2504.07369, 2025).", "With a U, an order of the d orbitals can distort a crystal far more than it really does."], "structure": {"cell": {"a": 5.211, "b": 9.317, "c": 10.554, "beta": 91.06}, "sites": [["Pb", "4a", 0, 0, 0], ["Cu", "4e", 0, 0.3331, 0.25], ["Ni", "4e", 0, 0.6666, 0.25], ["F", "8f", 0.1376, 0.4928, 0.6452], ["F", "8f", 0.1886, 0.1847, 0.1389], ["F", "8f", 0.1922, 0.1802, 0.6504]], "relaxed_in": "r²SCAN+U (U = 3 eV on Cu and 2.4 eV on Ni)", "starting_structure": "a calculated one from the Alexandria database"}, "values": {"neel_temperature_K": null}, "ground_state": {"method": "r²SCAN+U", "program": "dft", "energy_above_hull_meV_per_atom": 29, "magnetic_order": "antiferromagnetic"}, "notes_on_the_results": {"notes": ["Without a U, this fit gave KCuF₃ five times its measured temperature, so with spins on Cu none of the figures below is given as a value.", "They are fitted to E = −Σ J e·e over pairs of unit vectors, so a positive J favours parallel spins. There are 16 couplings, out to 7.3 Å, which take in those of longer bonds. Of the couplings, 12 are too small to tell from none, and taken as none. The fit misses the energies by 0.07 meV per spin, where those energies span 1.7 meV per spin. With only 7 of the couplings it misses by 0.07, so the others may be standing in for something else, and the results are rough. The spins are Cu 1.0 and Ni 2.0 μB, by the orders' net moments.", "The chief couplings in meV, each with the first atom's number of such neighbours and how their spins lie: Cu–Ni −0.17 (2 at 3.03 Å, opposed), +1.17 (1 at 3.11 Å, parallel), −0.08 (2 at 5.28 Å, opposed); Ni–Ni −0.09 (2 at 6.12 Å, opposed).", "All of one atom's couplings add up to: Cu +1.67, Ni +1.84 meV. In such a sum each counts as positive where it favours this order. In the model, parallel spins lie 0.59 meV per spin above this order, with the structure held.", "In the model this order is stable against every small turn, so no spiral, canting or other order lies lower.", "In a classical Monte Carlo (UppASD) it orders at 2.8 K, against 6.8 K in mean field. The Curie–Weiss temperature is +1.5 K for these classical spins.", "Magnons, by UppASD's linear spin-wave theory without anisotropy: their band is 4.4 meV wide, and long waves travel at 0.40 km/s in the fastest direction and 0.23 in the slowest.", "With the same couplings, quantum spins that all had one S would have mean-field and Curie–Weiss temperatures (S + 1)/S times as large as these classical ones. But the model's moments differ in size, and if the real spins do too, no such factor holds.", "The remaining notes are on the crystal's structure and ground state.", "The crystal's relaxation began in space group P-31c with 18 atoms in the primitive cell, and didn't keep that symmetry."]}, "run_times": {"this_property": ["r²SCAN+U single point, 23 runs (spin-polarised): from 7 s (36 atoms, 20 k-points) to 57 s (72 atoms, 12 k-points) on 16 vCPUs, summing to 6.9 min.", "UppASD, classical Heisenberg Monte Carlo temperature scan with the model's ground state and spin waves (8 spins and 24 couplings per cell, supercells of some thousands of spins): 31 s on 16 vCPUs (AMD EPYC).", "Together these used 2.0 vCPU-hours."]}}